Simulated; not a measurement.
{"formula": "Ti5RhGa2", "space_group": "I4/mmm", "property": "relaxed structure and formation energy", "method": {"name": "r²SCAN", "program": "dft", "known_error": "On alloys and other crystals with few anions or none in our tests, it missed measured formation enthalpies by 0.05 eV per atom and volumes by 1.5% on average. Its competing phases and elements may have used any of our builds. Put on one zero, their energies agreed within 0.13 meV per atom in nine of ten, but about one magnetic run in fifty ended in another state."}, "notes": ["A learned potential took the relaxation's first steps, and DFT finished it. No distortion of lower symmetry was looked for, except any that an order of spins or orbitals brings, so the crystal may be unstable against one.", "The hull is built from a list of measured and predicted phases of these elements, in the same method. Most of those were relaxed by a learned potential and then loosely by DFT, which in a few left the potential's cell as it was.", "In our tests the cohesive energies of 22 transition metals missed by 0.4 eV per atom on average, and a compound carries its elements' errors in proportion.", "The states at the Fermi level are averaged over about 0.1 eV.", "A label such as Ti1 counts that element's sites, in the structure's order.", "The formation energy is relative to ω-Ti (lower in r²SCAN than its usual form), fcc Rh and α-Ga.", "Our list of phases has no other structure of this formula, so none was compared."], "caution": "Some of these results are doubtful; see the notes after them.", "values": {"formation_energy_eV_per_atom": -0.448, "energy_above_hull_meV_per_atom": 126, "cohesive_energy_eV_per_atom": 4.77, "band_gap_eV": 0.0, "states_at_fermi_level_per_eV_per_atom": 0.63, "unenhanced_sommerfeld_coefficient_mJ_per_K2_per_mol_of_atoms": 1.49, "density_g_per_cm3": 6.43, "volume_Å3_per_atom": 15.56, "magnetic_order": "antiferromagnetic", "kind_of_order_is_decided_in_this_method": true, "net_moment_μB_per_formula_unit": 0.0, "dimensions_of_bonding": 3, "is_polar": false, "nearest_neighbours_Å": {"Ti–Rh": 2.71, "Ti–Ti": 2.71, "Ti–Ga": 2.72}, "neighbours": {"Ti1": "8 Ti at 2.71 Å, 2 Ga at 2.96 Å and 4 Rh at 3.21 Å", "Ti2": "8 Ti at 2.71 to 3.21 Å, 2 Rh at 2.71 Å and 4 Ga (2 at 2.72 and 2 at 2.77 Å)", "Rh": "12 Ti (8 at 2.71 and 4 at 3.21 Å) and 2 Ga at 3.06 Å", "Ga": "9 Ti (4 at 2.72, 4 at 2.77 and 1 at 2.96 Å), 1 Rh at 3.06 Å and 4 Ga at 3.22 Å"}, "lowest_mixture_of_other_formulas": [{"formula": "Ti5Ga3", "space_group": "I4/mcm", "share_of_atoms": 0.643, "formation_energy_eV_per_atom": -0.507, "structure_is_from": "the Materials Project"}, {"formula": "Ti2Rh", "space_group": "I4/mmm", "share_of_atoms": 0.321, "formation_energy_eV_per_atom": -0.667, "structure_is_from": "the Materials Project"}, {"formula": "Rh2TiGa", "space_group": "I4/mmm", "share_of_atoms": 0.036, "formation_energy_eV_per_atom": -0.951, "structure_is_from": "OQMD"}], "energy_above_that_mixture_meV_per_atom": 126}, "structure": {"cell": {"a": 4.546, "c": 12.042}, "sites": [["Ti", "2a", 0, 0, 0], ["Ti", "8g", 0, 0.5, 0.1219], ["Rh", "2b", 0, 0, 0.5], ["Ga", "4e", 0, 0, 0.2462]], "relaxed_in": "r²SCAN", "before_relaxation": {"source": "a calculated one from the Alexandria database", "space_group": "I4/mmm", "cell": {"a": 4.577, "c": 12.025}, "sites": [["Ti", "2a", 0, 0, 0], ["Ti", "8g", 0, 0.5, 0.1217], ["Rh", "2b", 0, 0, 0.5], ["Ga", "4e", 0, 0, 0.2468]]}}, "notes_on_the_results": {"notes": ["Only some starts reach its moments, and DFT often gives such a metal moments that the real one lacks, so this one's may not be real."]}, "run_times": {"relaxation_and_ground_state": ["The learned potential PET-MAD, first guess at the structure, which DFT may not use (8 atoms): 14 s on 4 vCPUs (AMD EPYC).", "r²SCAN single point, 10 runs: from 8 s (8 atoms, 243 k-points, light settings) to 30 s (16 atoms, 128 k-points, spin-polarised, light settings) on 4 vCPUs (Intel Xeon), summing to 2.5 min.", "r²SCAN single point, 3 runs (16 atoms, spin-polarised): from 19 s (128 k-points, light settings) to 29 s (400 k-points) on 16 vCPUs, summing to 69 s.", "r²SCAN relaxation, 3 runs (spin-polarised): from 14 s (8 atoms, 288 k-points, 6 steps) to 59 s (16 atoms, 144 k-points, 5 steps) on 16 vCPUs (Intel Xeon), summing to 91 s.", "r²SCAN relaxation (8 atoms, 288 k-points, 5 steps): 17 s on 4 vCPUs (Intel Xeon).", "r²SCAN single point with band energies (16 atoms, 400 k-points, bands at 282 k-points, spin-polarised): 2.1 min on 16 vCPUs (Intel Xeon).", "Together these used 89 vCPU-minutes."]}}